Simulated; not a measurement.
{"formula": "SrEuSi2N4", "space_group": "I-4", "property": "Bader charges", "method": {"name": "r²SCAN, with Bader's analysis of the density", "program": "our DFT code", "known_error": "In our tests on over 100 crystals, our DFT code's and VASP's mean charges of an element differed by 0.01 e in the median, and by about 0.3 e at most, in perchlorates, where our DFT code's match a calculation with all the electrons."}, "notes": ["A Bader charge is not an oxidation state: in a salt it's usually smaller, and in an alloy it also counts how the atoms share the space.", "Our own script averages the atoms' charges, and gives any maximum of the density on a bond between two like atoms of a non-metal or metalloid to those atoms.", "The remaining notes are on the crystal's structure and ground state.", "r²SCAN can make the volume of a compound of divalent Eu 5% too small.", "r²SCAN puts europium's filled 4f states too high, so the real gap may be much wider than r²SCAN's.", "r²SCAN can choose the wrong magnetic order, or give one to a crystal that really has none."], "values": {"mean_charges_e": {"Sr": 1.47, "Eu": 1.44, "Si": 3.14, "N": -2.3}, "mean_basin_volumes_Å3": {"Sr": 16.1, "Eu": 17.8, "Si": 3.3, "N": 15.9}}, "structure": {"cell": {"a": 5.404, "c": 7.137}, "sites": [["Sr", "2a", 0, 0, 0], ["Eu", "2c", 0, 0.5, 0.25], ["Si", "2b", 0, 0, 0.5], ["Si", "2d", 0, 0.5, 0.75], ["N", "8g", 0.1243, 0.2495, 0.6253]], "relaxed_in": "r²SCAN", "starting_structure": "a calculated one from the Open Quantum Materials Database"}, "ground_state": {"method": "r²SCAN", "program": "our DFT code", "energy_above_hull_meV_per_atom": 59, "magnetic_order": "ferromagnetic"}, "run_times": {"this_property": ["Our DFT code, r²SCAN single point with Bader charges (8 atoms, 8×8×8 k-mesh, spin-polarised): 83 s on 4 vCPUs (Intel Xeon)."]}}